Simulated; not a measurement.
{"material": "amorphous As₄₉Sb₁₆S₂₂Se₁₃", "nominal_atomic_percent": {"As": 49.0, "S": 22.0, "Sb": 16.0, "Se": 13.0}, "how_its_cells_were_made": "A learned potential (a NEP) cooled 6 melts of about 100 atoms (starting temperature 1200 K) at 0.7 K/ps, under 0.3 GPa, and another, PET-MAD, annealed them. VASP, in r²SCAN+rVV10 without spin, then relaxed each glass's atoms and volume at 0 K. The melts were cooled under a load, which was chosen to bring six trial glasses near their measured densities. So fast a quench leaves more disorder than a real glass has, and the composition may really crystallise or unmix.", "cell": "Number 6 of 6. One cell's values scatter about the glass's.", "atoms_in_the_cell": {"As": 50, "S": 22, "Sb": 16, "Se": 13}, "structure": {"method": "A learned potential's quench, last relaxed in r²SCAN+rVV10 by our DFT code.", "cubic_cell_side_angstrom": 13.923, "positions_angstrom": {"As": [[4.69, 10.91, 4.37], [6.48, 9.68, 3.17], [7.1, 12.43, 11.56], [10.74, 3.57, 8.84], [10.77, 4.43, 3.55], [2.01, 2.79, 3.18], [7.5, 7.67, 9.07], [11.63, 10.48, 13.85], [12.67, 12.4, 5.65], [9.23, 0.65, 6.99], [6.65, 10.2, 6.89], [3.08, 4.73, 4.35], [3.91, 12.2, 13.39], [4.72, 12.99, 11.17], [9.83, 3.81, 12.46], [10.86, 6.11, 12.85], [10.64, 9.13, 10.29], [2.3, 7.6, 7.64], [0.97, 10.34, 0.19], [13.8, 4.43, 6.42], [6.34, 11.87, 13.9], [3.81, 9.01, 1.53], [0.3, 4.57, 2.76], [12.84, 3.39, 4.4], [1.32, 2.41, 6.6], [8.38, 1.08, 9.35], [4.53, 6.55, 7.24], [0.19, 7.99, 0.39], [10.86, 10.95, 6.75], [4.97, 1.48, 11.71], [2.74, 10.85, 2.82], [10.73, 1.36, 10.06], [3.19, 9.85, 13.19], [6.92, 0.28, 0.67], [1.01, 5.94, 4.74], [6.16, 7.54, 4.45], [13.14, 4.39, 11.22], [10.62, 2.63, 6.57], [3.69, 9.23, 8.86], [10.64, 12.52, 0.92], [8.07, 10.65, 4.82], [8.25, 3.54, 9.01], [0.44, 1.37, 4.57], [11.39, 0.04, 8.08], [9.18, 4.35, 5.47], [3.81, 4.25, 6.69], [7.39, 0.92, 12.22], [1.66, 4.16, 11.64], [5.42, 13.01, 3.3], [9.82, 6.64, 1.09]], "S": [[6.55, 8.87, 10.75], [3.98, 7.69, 4.84], [1.58, 6.47, 9.47], [12.72, 1.84, 1.46], [9.9, 5.97, 6.99], [10.89, 11.89, 8.85], [1.48, 2.74, 13.35], [8.5, 9.35, 7.91], [6.67, 12.25, 7.88], [13.25, 8.03, 2.52], [2.01, 11.35, 6.36], [1.38, 13.49, 9.38], [5.94, 3.78, 6.1], [4.31, 0.49, 4.76], [12.68, 8.45, 11.06], [12.2, 9.14, 7.21], [12.81, 5.02, 13.36], [2.11, 2.9, 9.81], [4.99, 3.71, 0.45], [9.88, 7.96, 4.35], [12.96, 10.82, 4.06], [0.43, 13.38, 13.44]], "Sb": [[5.51, 3.96, 2.84], [13.13, 1.53, 12.94], [13.06, 6.57, 9.47], [12.94, 13.34, 2.14], [13.45, 11.46, 12.12], [4.4, 1.31, 0.43], [9.37, 10.08, 12.52], [11.64, 7.16, 5.74], [9.81, 2.17, 2.28], [10.91, 8.82, 2.2], [0.16, 1.67, 8.92], [0.47, 11.43, 8.31], [6.16, 1.29, 6.22], [4.4, 7.58, 10.91], [4.27, 12.7, 8.4], [1.17, 9.65, 4.71]], "Se": [[8.29, 8.08, 13.83], [6.34, 6.33, 2.32], [7.57, 2.32, 3.59], [2.31, 7.13, 1.2], [7.81, 4.36, 11.23], [11.23, 13.73, 4.25], [4.67, 1.33, 8.36], [9.51, 7.02, 10.28], [10.64, 13.79, 12.85], [8.47, 3.47, 0.48], [7.67, 12.91, 4.18], [4.88, 5.47, 9.55], [1.91, 10.2, 10.14]]}}, "density": {"method": "The volume that VASP's r²SCAN+rVV10 gave after the learned potential's quench.", "known_error": "It was about 4% under the measured density in 32 chalcogenide glasses and films.", "g_per_cm3": 4.57}, "thermal_conductivity": {"method": "Calculated by the harmonic theory of Allen and Feldman, in r²SCAN+rVV10 without spin, by our plane-wave PAW DFT code. That relaxed the cell's atoms again at its volume, to 0.003 eV/Å, and found its force constants by perturbation theory, at 300 eV and Γ. They were interpolated to 4×4×4 wavevectors, with the long-ranged forces of the Born charges. A mode's diffusivity sums its couplings to the others by the heat flux, and we gave that sum's delta function a Gaussian's standard deviation of 0.44 meV, which is four spacings of the lower half of the modes. The modes have Bose–Einstein statistics, and the structure is frozen at every temperature. Anharmonicity, the long free paths of sound waves, any electrons' heat and a film's interfaces are left out.", "known_error": "It usually reads low, and it failed its check on changes. For about 35 chalcogenide glasses and films at room temperature, it gave a median of about 0.75 of the measured value, and 0.6 to 1.15 for eight in ten. Most bulk selenides read about 0.7, as did Ge₂Sb₂Te₅, the best-measured film, while one laboratory's films and two Te-rich glasses mostly read high. It followed the changes among bulk Ge–Ga–Se glasses, but among like tellurides it did worse than assuming none. Other temperatures are unchecked, and many such glasses soften or crystallise below 600 K.", "at_300_k_w_per_m_k": 0.161, "along_x_y_and_z_at_300_k_w_per_m_k": [0.148, 0.171, 0.164], "by_temperature_w_per_m_k": {"100 K": 0.144, "150 K": 0.153, "200 K": 0.157, "250 K": 0.16, "300 K": 0.161, "400 K": 0.162, "500 K": 0.163, "600 K": 0.163}}, "dielectric_response": {"method": "Perturbation theory in r²SCAN+rVV10 by our DFT code, on one shifted k-point, with the ions' part from the harmonic modes at Γ. One soft mode can dominate that part in a cell.", "known_error": "These weren't checked against measurements, and defect levels in a quenched cell's gap can inflate them. In 99 chalcogenide cells the electronic constant was a median 6% above that of a method in VASP, and the static one 9%. In this cell, the program warned that the k-points may be too few for this response.", "electronic_dielectric_constant": 11.6, "static_dielectric_constant": 17.5, "mean_born_charges_e": {"As": 0.47, "S": -2.01, "Sb": 2.61, "Se": -1.63}}, "run_times": ["r²SCAN+rVV10 relaxation, perturbation theory with a field and Allen–Feldman sums in our DFT code (101 atoms): 902 s on 16 vCPUs (AMD EPYC)."]}